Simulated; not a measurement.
{"material": "amorphous Si₅₃Ca₄₇ oxide", "nominal_atomic_percent": {"Ca": 18.58, "O": 60.47, "Si": 20.95}, "how_its_cells_were_made": "The learned potential PET-MAD-S 1.6 cooled 6 melts of about 100 atoms (starting temperature 3500 to 4000 K) at 78 to 88 K/ps, with its pressure corrected to DFT's, to 45% of their starting temperature, and then to 300 K in a few ps. VASP, in r²SCAN+rVV10 without spin, then relaxed each glass's atoms and volume at 0 K. Springs kept the hot anions from pairing. So fast a quench leaves more disorder than a real glass has, and the composition may really crystallise or unmix.", "cell": "Number 2 of 6. One cell's values scatter about the glass's.", "atoms_in_the_cell": {"Ca": 18, "O": 60, "Si": 21}, "structure": {"method": "A learned potential's quench, last relaxed in r²SCAN+rVV10 by our DFT code.", "cubic_cell_side_angstrom": 10.858, "positions_angstrom": {"Ca": [[4.26, 5.77, 3.51], [7.16, 8.14, 4.73], [0.69, 1.67, 1.02], [8.45, 1.64, 8.24], [0.97, 4.82, 3.97], [1.68, 8.08, 1.91], [9.63, 4.83, 6.77], [9.3, 4.03, 10.7], [5.04, 7.28, 7.57], [2.39, 8.33, 8.73], [6.05, 9.94, 0.27], [4.59, 2.92, 5.87], [1.41, 1.62, 7.59], [4.98, 1.11, 9.01], [2.08, 8.17, 5.51], [8.0, 7.47, 1.17], [7.93, 3.87, 3.55], [10.57, 9.87, 9.92]], "O": [[6.09, 5.05, 7.16], [5.86, 4.26, 4.52], [2.31, 4.1, 7.83], [7.31, 4.26, 1.22], [3.1, 4.66, 5.29], [6.86, 8.49, 7.02], [4.03, 10.1, 10.05], [9.61, 7.09, 7.99], [10.15, 2.33, 6.9], [9.09, 9.67, 7.82], [8.64, 9.69, 0.53], [3.04, 1.4, 0.14], [3.4, 8.05, 3.61], [3.8, 1.06, 7.07], [4.8, 1.7, 2.25], [4.71, 10.22, 2.51], [8.33, 3.94, 8.49], [4.74, 10.4, 4.95], [10.31, 9.35, 3.2], [2.17, 5.81, 2.14], [0.13, 5.2, 8.97], [3.51, 1.6, 4.29], [4.0, 8.08, 1.18], [1.17, 2.26, 5.23], [6.83, 10.58, 8.89], [8.05, 10.48, 4.0], [6.23, 4.84, 9.68], [2.16, 10.65, 5.42], [2.81, 3.37, 1.76], [9.51, 8.24, 5.53], [7.99, 5.51, 5.36], [5.03, 5.67, 0.97], [6.11, 1.4, 4.29], [10.29, 0.66, 4.68], [2.26, 4.83, 10.46], [0.62, 7.22, 3.91], [9.22, 6.25, 10.56], [1.41, 0.81, 2.91], [3.68, 9.19, 7.01], [1.69, 10.83, 9.11], [3.98, 7.0, 9.61], [6.04, 7.96, 2.78], [8.35, 2.12, 5.09], [0.76, 5.47, 6.11], [7.11, 1.04, 0.61], [0.49, 7.73, 9.98], [0.85, 2.75, 9.55], [1.58, 10.03, 0.62], [2.87, 6.65, 7.08], [7.34, 0.2, 6.48], [10.05, 3.63, 4.41], [6.17, 2.63, 7.97], [9.57, 1.15, 10.41], [4.96, 3.14, 0.16], [5.52, 6.7, 5.3], [0.65, 8.79, 7.22], [0.33, 4.02, 1.32], [8.81, 7.2, 3.25], [9.44, 0.84, 2.1], [6.26, 7.76, 10.69]], "Si": [[5.95, 4.44, 0.38], [10.3, 6.64, 9.45], [9.6, 10.77, 3.44], [3.68, 10.55, 6.18], [2.28, 5.25, 6.58], [3.92, 2.36, 1.14], [1.42, 4.2, 9.23], [1.84, 4.58, 1.16], [2.61, 10.72, 10.45], [10.04, 7.89, 3.97], [9.98, 8.44, 7.1], [4.82, 7.11, 0.09], [4.75, 0.67, 3.6], [7.43, 0.81, 4.98], [1.93, 1.09, 4.36], [6.41, 5.39, 5.55], [4.58, 8.6, 2.67], [10.2, 2.24, 5.26], [6.73, 4.09, 8.34], [8.58, 0.47, 0.66], [7.41, 9.83, 7.61]]}}, "density": {"method": "The volume that VASP's r²SCAN+rVV10 gave after the learned potential's quench.", "known_error": "It was 4% from the measured density (root mean square) in 45 oxide glasses and dense films.", "g_per_cm3": 2.95}, "thermal_conductivity": {"method": "Calculated by the harmonic theory of Allen and Feldman, in r²SCAN+rVV10 without spin, by our plane-wave PAW DFT code. That relaxed the cell's atoms again at its volume, to 0.003 eV/Å, and found its force constants by perturbation theory, at 500 eV and Γ. They were interpolated to 4×4×4 wavevectors, with the long-ranged forces of the Born charges. A mode's diffusivity sums its couplings to the others by the heat flux, and we gave that sum's delta function a Gaussian's standard deviation of 1.3 meV, which is four spacings of the lower half of the modes. The modes have Bose–Einstein statistics, and the structure is frozen at every temperature. Anharmonicity, the long free paths of sound waves, any electrons' heat and a film's interfaces are left out.", "known_error": "It usually reads low, and it failed its check on films. For about 55 bulk oxide glasses at room temperature, it gave a median 0.8 of the measured value, and 0.65 to 1.1 for eight in ten. About a quarter of those were measured as diffusivities, which we multiplied by our own heat capacities. For 19 oxide and nitride films the median was 0.8 too, but that range was 0.5 to 1.6, and it predicted the changes between one laboratory's films no better than assuming none. In–Zn and In–Ga–Zn oxides read 0.45 to 0.75, and no oxide of Hf or Zr could be checked. Other temperatures are nearly unchecked, and the cold values can be much lower still, as Si₃N₄'s was at 100 K.", "at_300_k_w_per_m_k": 0.89, "along_x_y_and_z_at_300_k_w_per_m_k": [0.905, 0.846, 0.919], "by_temperature_w_per_m_k": {"100 K": 0.488, "150 K": 0.657, "200 K": 0.765, "250 K": 0.838, "300 K": 0.89, "400 K": 0.959, "500 K": 1.0, "600 K": 1.03}}, "dielectric_response": {"method": "Perturbation theory in r²SCAN+rVV10 by our DFT code, on a shifted 2×2×2 mesh, with the ions' part from the harmonic modes at Γ. One soft mode can dominate that part in a cell.", "known_error": "These weren't themselves checked against measurements. In 356 oxide cells both constants were a median 2% above those of a method in VASP, whose static constant erred by about 25% against measured oxides. That one was 1.6 to 1.8 times too high for five of nine films with much La or Zr, and only 0.4 to 0.6 of the four highest measured constants, those of Nb₂O₅, SrTa₂O₆, LaLuO₃ and a bismuth borate.", "electronic_dielectric_constant": 2.76, "static_dielectric_constant": 9.08, "mean_born_charges_e": {"Ca": 2.38, "O": -1.8, "Si": 3.1}}, "run_times": ["r²SCAN+rVV10 relaxation, perturbation theory with a field and Allen–Feldman sums in our DFT code (99 atoms): 427 s on 16 vCPUs (AMD EPYC)."]}